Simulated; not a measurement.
{"formula": "EuCrGeO5", "space_group": "Pbam", "property": "magnetic ground state among collinear orders", "method": {"name": "r²SCAN+U (U = 1 eV on Cr)", "program": "dft", "known_error": "On oxides and halides with a U in our tests, it told rightly whether a magnet has a net moment or is an antiferromagnet in 158 of 184, missed measured ordered moments by 0.3 μB on average, and gave an order to 10 of 11 that really have none. Its competing phases and elements may have used any of our builds. Put on one zero, their energies agreed within 0.13 meV per atom in nine of ten, but about one magnetic run in fifty ended in another state."}, "notes": ["The moments are spins alone, and a site's is that within a sphere whose radius is about 0.4 of its atom's shortest bond.", "A label such as O2 counts that element's sites, in the structure's order.", "r²SCAN puts Eu's filled 4f levels too high, which narrows the gap of a compound of divalent Eu or closes it, and its volume can be 5% too small. It also binds trivalent Eu too weakly, by about 0.6 eV for each Eu atom beyond its usual error, in our test against measurement.", "Beside the open 4f shell of trivalent Ce, Eu or Yb, the gap in r²SCAN+U usually opens at the 4f levels, and was 4 to 8 times too narrow in our tests on five oxides."], "caution": "Some of these results are doubtful; see the notes after them.", "values": {"magnetic_order": "antiferromagnetic", "kind_of_order_is_decided_in_this_method": true, "net_moment_μB_per_formula_unit": 0.0, "site_moments_μB": {"Eu": [6.08, -6.08], "Cr": [2.28, -2.28], "O2": [0.07, -0.07]}, "list_of_orders": [{"order": "the ground state's order (spins opposed in all of the Cr–Cr pairs at 2.86 Å, none at 2.92 Å, none at 5.64 Å and none of the Eu–Eu pairs at 3.94 Å)", "energy_meV_per_magnetic_atom": -12.0}, {"order": "spins opposed in all of the Cr–Cr pairs at 2.86 Å, all at 2.92 Å, all at 5.64 Å and all of the Eu–Eu pairs at 3.94 Å", "energy_meV_per_magnetic_atom": -1.0}, {"order": "spins opposed in all of the Cr–Cr pairs at 2.86 Å, none at 2.92 Å, all at 5.64 Å and all of the Eu–Eu pairs at 3.94 Å", "energy_meV_per_magnetic_atom": -0.6}, {"order": "parallel spins", "energy_meV_per_magnetic_atom": 0}, {"order": "Cr opposed to Eu", "energy_meV_per_magnetic_atom": 34}]}, "structure": {"cell": {"a": 7.465, "b": 8.489, "c": 5.753}, "sites": [["Eu", "4g", 0.1477, 0.3272, 0], ["Cr", "4e", 0, 0, 0.255], ["Ge", "4h", 0.1123, 0.6429, 0.5], ["O", "4f", 0, 0.5, 0.2914], ["O", "4g", 0.1591, 0.0552, 0], ["O", "4h", 0.1643, 0.0736, 0.5], ["O", "8i", 0.1031, 0.7843, 0.2594]], "relaxed_in": "r²SCAN+U (U = 1 eV on Cr)", "starting_structure": "a measured one from the Crystallography Open Database"}, "ground_state": {"method": "r²SCAN+U", "program": "dft", "energy_above_hull_meV_per_atom": 0}, "notes_on_the_results": {"notes": ["By their coarse meshes of k-points, the list's energies can be several meV off.", "Its Eu has a moment of about 6 μB, which marks it as trivalent, or nearly so. The real trivalent ion has no moment in its ground state, since its orbital moment, which is left out here, cancels its spin. r²SCAN+U also puts its one empty majority-spin 4f level at or just above the Fermi level, which closes any real gap or makes it far too narrow.", "Cr spins are opposed in all of the Cr–Cr pairs at 2.82 Å and in none at 2.93 Å. Eu spins are parallel out to 4.51 Å, and opposed in all of the Eu–Eu pairs at 5.75 Å and in none at 5.98 Å. The spins form (001) layers 1.5 to 2.8 Å apart, three up and three down.", "This is the lowest state found from 44 collinear starts. The list's distances and energies, per Eu or Cr atom, are from rougher runs with fewer k-points, on the structure relaxed from parallel spins. With the two compared states relaxed and with the full k-points, this state lies 14.7 meV per Eu or Cr atom below parallel spins. The list leaves out further states, from −0.5 up.", "The electrons with a U may settle in several states, and this is the lowest that a search found in this cell."]}}